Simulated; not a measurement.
{"formula": "BaMgBe2(BO3)2F2", "space_group": "P-3c1", "property": "Bader charges", "method": {"name": "r²SCAN, with Bader's analysis of the density", "program": "our DFT code", "known_error": "In our tests on over 100 crystals, our DFT code's and VASP's mean charges of an element differed by 0.01 e in the median, and by about 0.3 e at most, in perchlorates, where our DFT code's match a calculation with all the electrons."}, "notes": ["A Bader charge is not an oxidation state: in a salt it's usually smaller, and in an alloy it also counts how the atoms share the space.", "Our own script averages the atoms' charges, and gives any maximum of the density on a bond between two like atoms of a non-metal or metalloid to those atoms.", "The remaining notes are on the crystal's structure and ground state.", "The gap in r²SCAN is typically 20 to 30% too narrow, by our tests."], "values": {"mean_charges_e": {"Ba": 1.71, "Mg": 1.77, "Be": 1.76, "B": 2.42, "O": -1.68, "F": -0.89}, "mean_basin_volumes_Å3": {"Ba": 21.8, "Mg": 4.7, "Be": 1.4, "B": 1.5, "O": 13.8, "F": 12.6}}, "structure": {"cell": {"a": 4.589, "c": 15.375}, "sites": [["Ba", "2a", 0, 0, 0.25], ["Mg", "2b", 0, 0, 0], ["Be", "4d", "1/3", "2/3", 0.1118], ["B", "4d", "1/3", "2/3", 0.4144], ["O", "12g", 0.0265, 0.3733, 0.4147], ["F", "4d", "1/3", "2/3", 0.217]], "relaxed_in": "r²SCAN", "starting_structure": "a calculated one from the Open Quantum Materials Database"}, "ground_state": {"method": "r²SCAN", "program": "our DFT code", "energy_above_hull_meV_per_atom": 0, "magnetic_order": "none"}, "run_times": {"this_property": ["Our DFT code, r²SCAN single point with Bader charges (28 atoms, 192 k-points): 13 s on 16 vCPUs (Intel Xeon)."]}}